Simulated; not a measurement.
{"formula": "SrScAsH2", "space_group": "Cmcm", "property": "relaxed structure and formation energy", "method": {"name": "r²SCAN", "program": "dft", "known_error": "On compounds other than oxides and halides in our tests, it missed measured formation enthalpies by 0.06 eV per atom and volumes by 1.6% on average. Its competing phases and elements may have used any of our builds. Put on one zero, their energies agreed within 0.13 meV per atom in nine of ten, but about one magnetic run in fifty ended in another state."}, "notes": ["A learned potential took the relaxation's first steps, and DFT finished it. No distortion of lower symmetry was looked for, except any that an order of spins or orbitals brings, so the crystal may be unstable against one.", "The hull is built from a list of measured and predicted phases of these elements, in the same method. Most of those were relaxed by a learned potential and then loosely by DFT, which in a few left the potential's cell as it was.", "In our tests the cohesive energies of 22 transition metals missed by 0.4 eV per atom on average, and a compound carries its elements' errors in proportion.", "The formation energy leaves out zero-point energy, which matters with so much hydrogen.", "Our list of phases has no other structure of this formula, so none was compared."], "caution": "Some of these results are doubtful; see the notes after them.", "values": {"formation_energy_eV_per_atom": -1.084, "energy_above_hull_meV_per_atom": 0, "cohesive_energy_eV_per_atom": 3.76, "band_gap_eV": 0.0, "states_at_fermi_level_per_eV_per_atom": 0.005, "unenhanced_sommerfeld_coefficient_mJ_per_K2_per_mol_of_atoms": 0.011, "density_g_per_cm3": 4.08, "volume_Å3_per_atom": 17.07, "magnetic_order": "none", "dimensions_of_bonding": 3, "is_polar": false, "nearest_neighbours_Å": {"Sc–H": 2.04, "Sr–H": 2.52, "Sc–As": 2.72}, "neighbours": {"Sr": "6 H (4 at 2.52 and 2 at 2.57 Å) and 3 As (1 at 3.29 and 2 at 3.32 Å)", "Sc": "2 H at 2.04 Å (180° apart) and 4 As at 2.72 Å [ScH₂As₄ octahedron]", "As": "4 Sc at 2.72 Å and 3 Sr (1 at 3.29 and 2 at 3.32 Å)", "H": "1 Sc at 2.04 Å and 3 Sr (2 at 2.52 and 1 at 2.57 Å)"}, "shortest_distances_of_other_pairs_Å": {"Sc–Sc": 3.68, "Sr–Sc": 3.71, "Sr–Sr": 3.88}, "lowest_mixture_of_other_formulas": [{"formula": "SrH2", "space_group": "Pnma", "share_of_atoms": 0.6, "formation_energy_eV_per_atom": -0.661, "structure_is_from": "the Materials Project"}, {"formula": "ScAs", "space_group": "Fm-3m", "share_of_atoms": 0.4, "formation_energy_eV_per_atom": -1.593, "structure_is_from": "the Materials Project"}], "energy_above_that_mixture_meV_per_atom": -50}, "structure": {"cell": {"a": 3.881, "b": 11.966, "c": 7.352}, "sites": [["Sr", "4c", 0, 0.2692, 0.25], ["Sc", "4a", 0, 0, 0], ["As", "4c", 0, 0.5442, 0.25], ["H", "8f", 0, 0.1669, 0.5578]], "relaxed_in": "r²SCAN", "before_relaxation": {"source": "a calculated one from the Alexandria database", "space_group": "Cmcm", "cell": {"a": 3.913, "b": 11.981, "c": 7.254}, "sites": [["Sr", "4c", 0, 0.2708, 0.25], ["Sc", "4a", 0, 0, 0], ["As", "4c", 0, 0.5467, 0.25], ["H", "8f", 0, 0.1674, 0.5578]]}}, "notes_on_the_results": {"notes": ["The states at the Fermi level are averaged over about 0.1 eV. The mesh of k-points doesn't resolve so few, so they and the Sommerfeld coefficient are only rough.", "Through its 3 As and 6 H, Sr shares faces with 2 Sr and 2 Sc, edges with 4 Sr and 4 Sc, and corners with 4 Sr and 4 Sc. Through its 4 As and 2 H, Sc shares faces with 2 Sr, edges with 4 Sr and 4 Sc, and corners with 4 Sr and 4 Sc (Sc–As–Sc 158°).", "The formation energy is relative to fcc Sr (ferromagnetic in r²SCAN, unlike the real metal; the moments lower that metal by about 8 meV per Sr atom), hcp Sc (ferromagnetic in r²SCAN, unlike the real metal; the moments lower that metal by about 40 meV per Sc atom), black As (not its usual form) and H₂ molecules.", "The relaxed crystal is itself among the listed phases, one from Alexandria.", "No moments survive from a start with parallel spins.", "Any gap is under 0.05 eV, as the valence and conduction bands touch or nearly do. They are at most 0.02 eV apart.", "Its bands, in r²SCAN, touch or overlap only slightly, and that functional can close a real gap."]}, "run_times": {"relaxation_and_ground_state": ["The learned potential PET-MAD, first guess at the structure, which DFT may not use (10 atoms): 12 s on 4 vCPUs (AMD EPYC).", "r²SCAN single point, 4 runs (10 atoms): from 9 s (48 k-points, spin-polarised) to 14 s (540 k-points) on 4 vCPUs (AMD EPYC), summing to 45 s.", "r²SCAN relaxation (10 atoms, 240 k-points, 5 steps): 7 s on 16 vCPUs (AMD EPYC).", "r²SCAN single point with band energies, 2 runs (10 atoms, 300 k-points): 7 s (bands at 204 k-points) and 10 s (bands at 672 k-points) on 16 vCPUs (AMD EPYC).", "r²SCAN single point with band energies (10 atoms, 300 k-points, bands at 8 k-points): 11 s on 4 vCPUs (AMD EPYC).", "Together these used 11 vCPU-minutes."]}}